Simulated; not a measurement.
{"formula": "HoCo3B2", "space_group": "P6/mmm", "property": "magnetic ground state among collinear orders", "method": {"name": "r²SCAN", "program": "our DFT code", "known_error": "On metals of V to Ni other than oxides and halides in our tests, it told rightly whether a magnet has a net moment or is an antiferromagnet in 82 of 96, made strong magnets' net moments 14% too large on average, and gave moments to 13 of 22 that have no magnetic order. Its competing phases and elements may have used one too. Put on one zero, their energies agreed within 0.13 meV per atom in nine of ten, but about one magnetic run in fifty ended in another state."}, "notes": ["The moments are spins alone, and a site's is that within a sphere whose radius is about 0.4 of its atom's shortest bond.", "Ho is calculated as trivalent, with its 4f electrons held in the core, so their moment and levels are left out. Its PAW file is pslibrary's, regenerated with an added f projector that was set by agreement with VASP.", "r²SCAN puts the magnetic metals Cr, Fe and Co too low in energy beside many of their compounds, so one that has been made can seem unstable, most of all where that element is among its competing phases.", "r²SCAN can give a metal moments that are too large, or that the real one lacks, and can choose the wrong order."], "caution": "Some of these results are doubtful; see the notes after them.", "values": {"magnetic_order_without_4f_moments": "antiferromagnetic", "kind_of_order_is_decided_in_this_method": true, "net_moment_without_4f_moments_μB_per_formula_unit": 0.0, "site_moments_without_4f_moments_μB": {"Co": [0.6, -0.6, 0.56, -0.56]}, "list_of_orders": [{"order": "the ground state's order (spins opposed in 2/3 of the Co–Co pairs at 2.50 Å and 1/3 at 4.34 Å)", "energy_meV_per_magnetic_atom": -16.1}, {"order": "spins opposed in 2/3 of the Co–Co pairs at 2.50 Å and 2/3 at 4.34 Å", "energy_meV_per_magnetic_atom": -9.9}, {"order": "parallel spins (0.4 μB on Co)", "energy_meV_per_magnetic_atom": 0}, {"order": "no moments", "energy_meV_per_magnetic_atom": 20}]}, "structure": {"cell": {"a": 5.008, "c": 2.935}, "sites": [["Ho", "1a", 0, 0, 0], ["Co", "3g", 0.5, 0, 0.5], ["B", "2c", "1/3", "2/3", 0]], "relaxed_in": "r²SCAN", "starting_structure": "a measured one from the Crystallography Open Database"}, "ground_state": {"method": "r²SCAN", "program": "our DFT code", "energy_above_hull_meV_per_atom": 15}, "notes_on_the_results": {"notes": ["By their coarse meshes of k-points, the list's energies can be several meV off.", "Spins are opposed in 2/3 of the Co–Co pairs at 2.50 Å and in none at 2.94 Å. The spins form (110) layers 1.3 Å apart, two up and two down.", "This is the lowest state found from seven collinear starts. The list's distances and energies, per Co, are from rougher runs with fewer k-points, on the structure relaxed from parallel spins. With the two compared states relaxed and with the full k-points, this state lies 15.7 meV per Co below parallel spins."]}}